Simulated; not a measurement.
{"material": "amorphous SiO₂/largely crystalline HfO₂ with an oxide layer of 50% B and 50% Y", "family": "dipole layers between amorphous silica and largely crystalline hafnia", "design": {"dopant": "B", "codopant": "Y", "share": 50}, "added_cations_1e14_per_cm2": {"B": 3.63, "Y": 3.63}, "method": "Learned potentials made this structure. NEP89 quenched the two films, and PET-MAD relaxed them, and then, with every mass set to 25 u, melted the middle of the stack at 5000 K, held it at 3200 K for 4.5 ps, cooled it to 1400 K in 9 ps and then to 100 K, and relaxed it. r²SCAN at 500 eV (PAW, Γ point, dipole correction) then relaxed it for up to 12 steps, towards 0.12 eV/Å. Atoms tagged 0 stayed where the potentials put them, and those tagged 2 moved as one body. The undoped stacks' and crystalline oxides' values were calculated beforehand in the DFT code, with the same PAW files. A threshold shift is the vacuum step of a blank, which is the same stack with a layer of HfO₂, less this stack's.", "check_against_measurements": "This method missed its check: for six elements, differences between mean shifts were 0.32 V off, where 0.25 was allowed and predicting no change gives 0.44. That supports a large change's direction, and not its size. The other quantities are unchecked. No measured shift was compared for B. Measured with Y alone, in other stacks: −0.14 V for 0.1 nm of its oxide, and −0.22 V for 0.7 nm (Zheng et al., IEEE Transactions on Electron Devices, 2022).", "limits": "There is no silicon channel, gate metal or fixed charge, and the layer was put at the interface by hand. The potentials have no explicit long-range electrostatics. PET-MAD's energies favour large dipoles more than r²SCAN's do, so it probably exaggerates differences between layers. The slab's free faces can set its gap. The melt's height is fixed by an assumed volume for each oxide, which the added thickness mostly repeats.", "note": "This is one small glass. Its step scatters from glass to glass by 0.6 to 1.2 V, depending on the layer, so only the mean of many is a prediction. A state's shares are as the DFT code divides it among the atoms, and another division would give other shares.", "zero_of_the_shifts": "The blank only adds HfO₂ to HfO₂, which should shift nothing, yet its vacuum step lies 0.26 ± 0.05 V from that of the stack with no layer, for an unknown cause. So the zero of these shifts is unsure by about that much, and those from the blank were mostly more negative than the measured ones. This layer's mean shift is negative from the blank and positive from the stack with no layer, so the calculation doesn't show which way it moves a threshold.", "threshold_shift_of_all_cells_V": {"mean": -0.194, "standard_error": 0.08, "cells": 128, "mean_from_the_stack_with_no_layer": 0.071}, "r2SCAN": {"vacuum_step_hafnia_less_silica_eV": -0.367, "slab_gap_eV": 3.958, "highest_filled_state_shares": {"O": 0.94, "Si": 0.0, "Hf": 0.04, "B": 0.0, "Y": 0.02}, "lowest_empty_state_shares": {"O": 0.69, "Si": 0.24, "Hf": 0.0, "B": 0.01, "Y": 0.06}, "threshold_shift_V": -1.458, "largest_force_left_eV_per_angstrom": 0.074, "dopants": {"B": {"effective_coordination_number": 2.96, "oxygen_bond_angstrom": 1.376, "share_of_its_oxygens_on_Si": 0.17, "share_of_its_oxygens_on_Hf": 0.33}, "Y": {"effective_coordination_number": 5.52, "oxygen_bond_angstrom": 2.288, "share_of_its_oxygens_on_Si": 0.06, "share_of_its_oxygens_on_Hf": 0.61}}, "Si_O_Si_bridges": 47, "oxygens_on_one_Si": 2, "O_O_bonds": 0}, "structure_from_the_learned_potentials": {"cell_angstrom": [10.5, 10.5, 29.0], "elements": "O Si O O O O O O Si Si O O O Si O O O Si O O Si O O O Si Si O Si Si Si Si O O O O O O Si Si O Si O Si O O O O O Si Si O O O Si O O O Si O O Si O Si O O Si Si O O O O O Hf O O O Hf O O O O O O O O O Hf O Hf O O O O O O O Hf O O O O O Hf O Hf O O O Hf O Hf Hf Hf O O O Hf O Hf Hf O O O Hf Hf O Hf O Hf O O Hf O O O Hf O Hf Hf Hf O Hf O O O O B O B Y O O B O O O Y O Y O O B Y O", "tags": "11000011000111110101000110110001100010001001010111000100100101010110100021211122221122221212212211122111121222221212111121122122212211111212211111111111111111111111", "positions_angstrom": [[0.043, 4.571, 11.793], [0.72, 1.221, 9.336], [7.84, 9.416, 5.713], [8.157, 5.403, 7.502], [1.144, 0.239, 5.959], [3.814, 4.537, 5.7], [6.694, 8.746, 10.246], [6.806, 0.941, 9.753], [5.002, 1.686, 6.235], [2.759, 5.348, 6.662], [5.724, 2.92, 5.489], [4.338, 1.524, 12.134], [4.578, 10.26, 10.096], [4.376, 10.42, 11.712], [7.631, 4.859, 11.674], [6.146, 6.947, 12.155], [7.448, 3.324, 9.01], [9.191, 5.348, 11.328], [1.737, 1.59, 8.081], [3.02, 9.618, 12.085], [8.158, 5.497, 5.874], [0.932, 2.723, 5.761], [3.029, 6.828, 6.081], [9.255, 5.203, 9.73], [9.539, 8.367, 11.778], [9.995, 9.21, 8.765], [9.706, 8.605, 10.198], [0.932, 3.264, 11.459], [6.322, 9.556, 6.279], [4.019, 7.942, 6.697], [8.679, 4.283, 8.552], [5.463, 5.676, 10.002], [9.462, 6.778, 11.974], [1.177, 5.092, 6.561], [6.14, 9.698, 7.896], [0.122, 8.522, 5.716], [1.552, 0.55, 13.509], [4.744, 5.787, 8.559], [5.435, 4.437, 5.944], [9.903, 0.354, 8.814], [6.072, 5.434, 11.513], [5.652, 0.36, 5.618], [0.051, 3.935, 6.339], [1.464, 2.451, 19.779], [9.838, 3.474, 7.734], [4.958, 2.917, 10.034], [8.956, 8.503, 7.752], [1.303, 0.383, 10.653], [1.501, 10.158, 12.119], [6.181, 2.316, 9.132], [4.578, 7.365, 8.133], [5.369, 8.294, 5.865], [9.338, 4.465, 5.385], [6.619, 8.496, 11.858], [8.583, 6.984, 5.474], [2.973, 9.179, 6.606], [0.399, 2.648, 10.062], [1.333, 9.26, 6.563], [5.412, 1.902, 7.78], [5.051, 4.291, 12.168], [9.041, 8.372, 6.13], [5.581, 9.602, 12.452], [1.845, 1.586, 6.462], [8.115, 8.86, 12.389], [5.596, 4.886, 7.506], [4.21, 3.032, 11.471], [6.063, 10.011, 9.455], [3.397, 1.702, 6.052], [0.352, 9.059, 12.417], [3.217, 5.222, 8.245], [0.969, 8.95, 8.12], [6.674, 5.241, 5.245], [6.527, 7.744, 23.329], [9.15, 0.427, 14.401], [10.483, 6.006, 23.702], [1.426, 5.998, 19.708], [8.064, 9.51, 18.317], [9.576, 0.606, 18.154], [2.425, 9.502, 23.749], [5.23, 9.493, 23.698], [2.744, 4.246, 21.925], [0.024, 4.257, 21.739], [4.148, 9.429, 20.128], [6.758, 2.511, 19.979], [2.426, 5.996, 23.743], [7.999, 0.747, 21.938], [6.525, 0.745, 23.325], [7.671, 9.498, 23.755], [0.35, 4.218, 19.65], [0.03, 0.749, 21.742], [6.98, 0.902, 18.014], [10.475, 2.509, 23.693], [2.749, 0.747, 21.934], [0.351, 2.365, 12.7], [5.28, 7.739, 21.74], [8.002, 7.752, 21.944], [2.963, 9.526, 18.525], [6.999, 4.03, 14.911], [3.701, 2.51, 16.328], [5.273, 4.243, 21.733], [2.419, 2.501, 23.744], [0.933, 8.668, 15.862], [5.641, 0.817, 19.656], [9.374, 9.454, 20.083], [3.006, 2.436, 18.164], [0.032, 7.763, 21.749], [1.701, 0.65, 17.863], [7.996, 4.253, 21.932], [3.864, 5.996, 22.216], [7.666, 2.498, 23.744], [9.114, 6.002, 22.228], [1.276, 4.25, 23.322], [2.885, 5.967, 18.329], [5.279, 0.74, 21.738], [1.472, 9.514, 19.919], [5.228, 5.989, 23.694], [5.511, 7.719, 19.58], [9.236, 4.719, 14.634], [0.19, 7.772, 19.658], [8.134, 6.171, 18.228], [5.224, 2.497, 23.691], [9.407, 7.795, 18.098], [6.657, 5.911, 19.636], [1.282, 7.752, 23.332], [1.276, 0.75, 23.327], [4.12, 6.046, 20.071], [3.865, 9.497, 22.221], [7.671, 5.994, 23.753], [9.109, 2.502, 22.219], [6.775, 3.79, 17.841], [10.481, 9.51, 23.713], [3.86, 2.497, 22.214], [4.177, 2.498, 19.969], [9.109, 2.541, 16.412], [6.644, 9.539, 19.817], [8.28, 2.476, 18.33], [9.51, 4.431, 18.133], [6.522, 4.246, 23.321], [0.389, 0.742, 19.664], [9.118, 9.502, 22.233], [2.75, 7.749, 21.937], [5.574, 4.174, 19.589], [9.453, 2.516, 20.033], [9.391, 6.082, 20.088], [4.063, 7.749, 18.101], [4.248, 0.62, 18.181], [8.001, 4.93, 15.275], [8.288, 9.822, 16.246], [0.967, 1.747, 13.782], [8.647, 2.574, 14.289], [6.887, 7.827, 18.046], [0.791, 2.253, 15.009], [8.039, 0.204, 15.232], [7.935, 5.836, 16.269], [4.158, 4.382, 18.131], [6.997, 1.096, 15.052], [5.782, 2.614, 16.178], [2.579, 3.385, 11.476], [0.248, 4.269, 16.216], [1.652, 4.094, 17.929], [1.587, 7.947, 18.003], [1.272, 7.633, 16.624], [0.078, 0.161, 16.134], [1.505, 6.285, 16.42]]}, "structure_after_r2SCAN": {"cell_angstrom": [10.5, 10.5, 29.0], "elements": "O Si O O O O O O Si Si O O O Si O O O Si O O Si O O O Si Si O Si Si Si Si O O O O O O Si Si O Si O Si O O O O O Si Si O O O Si O O O Si O O Si O Si O O Si Si O O O O O Hf O O O Hf O O O O O O O O O Hf O Hf O O O O O O O Hf O O O O O Hf O Hf O O O Hf O Hf Hf Hf O O O Hf O Hf Hf O O O Hf Hf O Hf O Hf O O Hf O O O Hf O Hf Hf Hf O Hf O O O O B O B Y O O B O O O Y O Y O O B Y O", "tags": "11000011000111110101000110110001100010001001010111000100100101010110100021211122221122221212212211122111121222221212111121122122212211111212211111111111111111111111", "positions_angstrom": [[0.112, 4.562, 11.735], [0.735, 1.198, 9.342], [7.84, 9.416, 5.713], [8.157, 5.403, 7.502], [1.144, 0.239, 5.959], [3.814, 4.537, 5.7], [6.732, 8.735, 10.235], [6.839, 0.928, 9.738], [5.002, 1.686, 6.235], [2.759, 5.348, 6.662], [5.724, 2.92, 5.489], [4.377, 1.498, 12.124], [4.608, 10.245, 10.09], [4.413, 10.395, 11.709], [7.65, 4.846, 11.645], [6.172, 6.932, 12.134], [7.448, 3.324, 9.01], [9.226, 5.309, 11.337], [1.737, 1.59, 8.081], [3.066, 9.577, 12.055], [8.158, 5.497, 5.874], [0.932, 2.723, 5.761], [3.029, 6.828, 6.081], [9.265, 5.187, 9.729], [9.574, 8.331, 11.771], [9.995, 9.21, 8.765], [9.711, 8.592, 10.189], [0.978, 3.242, 11.456], [6.322, 9.556, 6.279], [4.019, 7.942, 6.697], [8.679, 4.283, 8.552], [5.465, 5.664, 9.995], [9.496, 6.748, 11.96], [1.177, 5.092, 6.561], [6.14, 9.698, 7.896], [0.122, 8.522, 5.716], [1.602, 0.507, 13.47], [4.744, 5.787, 8.559], [5.435, 4.437, 5.944], [9.903, 0.354, 8.814], [6.098, 5.416, 11.5], [5.652, 0.36, 5.618], [0.051, 3.935, 6.339], [1.582, 2.25, 19.698], [9.838, 3.474, 7.734], [4.982, 2.892, 10.034], [8.956, 8.503, 7.752], [1.341, 0.334, 10.623], [1.546, 10.11, 12.094], [6.195, 2.301, 9.129], [4.578, 7.365, 8.133], [5.369, 8.294, 5.865], [9.338, 4.465, 5.385], [6.655, 8.473, 11.847], [8.583, 6.984, 5.474], [2.973, 9.179, 6.606], [0.42, 2.614, 10.069], [1.333, 9.26, 6.563], [5.412, 1.902, 7.78], [5.077, 4.277, 12.151], [9.041, 8.372, 6.13], [5.626, 9.586, 12.439], [1.845, 1.586, 6.462], [8.151, 8.834, 12.376], [5.596, 4.886, 7.506], [4.243, 3.01, 11.473], [6.09, 9.997, 9.457], [3.397, 1.702, 6.052], [0.408, 9.002, 12.379], [3.217, 5.222, 8.245], [0.969, 8.95, 8.12], [6.674, 5.241, 5.245], [6.642, 7.562, 23.239], [9.27, 0.248, 14.304], [10.598, 5.823, 23.612], [1.499, 5.806, 19.586], [8.136, 9.305, 18.185], [9.624, 0.448, 18.047], [2.54, 9.32, 23.66], [5.345, 9.311, 23.609], [2.858, 4.064, 21.836], [0.139, 4.075, 21.649], [4.249, 9.229, 20.034], [6.857, 2.329, 19.885], [2.541, 5.814, 23.653], [8.114, 0.565, 21.848], [6.64, 0.563, 23.236], [7.786, 9.316, 23.665], [0.487, 3.98, 19.579], [0.145, 0.566, 21.652], [7.01, 0.758, 17.875], [10.59, 2.327, 23.603], [2.864, 0.564, 21.844], [0.41, 2.337, 12.687], [5.395, 7.556, 21.65], [8.117, 7.569, 21.854], [3.031, 9.344, 18.451], [7.076, 3.892, 14.828], [3.893, 2.287, 16.25], [5.388, 4.061, 21.643], [2.534, 2.319, 23.654], [0.989, 8.512, 15.747], [5.715, 0.634, 19.556], [9.468, 9.286, 19.965], [3.094, 2.263, 18.032], [0.147, 7.58, 21.66], [1.755, 0.464, 17.762], [8.111, 4.07, 21.842], [3.979, 5.814, 22.126], [7.782, 2.316, 23.654], [9.229, 5.819, 22.138], [1.391, 4.068, 23.232], [2.934, 5.776, 18.2], [5.394, 0.558, 21.648], [1.565, 9.342, 19.858], [5.344, 5.807, 23.604], [5.579, 7.525, 19.476], [9.297, 4.476, 14.31], [0.266, 7.604, 19.568], [8.224, 5.951, 18.205], [5.339, 2.314, 23.601], [9.471, 7.601, 18.005], [6.742, 5.734, 19.591], [1.396, 7.569, 23.242], [1.391, 0.568, 23.237], [4.205, 5.866, 19.965], [3.98, 9.315, 22.131], [7.786, 5.812, 23.663], [9.224, 2.32, 22.129], [6.848, 3.68, 17.788], [10.596, 9.327, 23.623], [3.975, 2.315, 22.124], [4.281, 2.323, 19.857], [9.017, 2.434, 16.301], [6.731, 9.352, 19.663], [8.344, 2.305, 18.289], [9.562, 4.184, 18.163], [6.636, 4.064, 23.231], [0.462, 0.555, 19.571], [9.233, 9.32, 22.143], [2.865, 7.567, 21.847], [5.631, 4.006, 19.502], [9.57, 2.293, 19.963], [9.462, 5.941, 19.99], [4.109, 7.559, 18.005], [4.294, 0.422, 18.121], [8.16, 4.706, 15.106], [8.358, 9.629, 16.124], [1.009, 1.696, 13.774], [8.69, 2.36, 14.145], [6.96, 7.586, 17.92], [0.793, 2.148, 15.007], [8.133, -0.003, 15.094], [8.406, 5.49, 16.196], [4.192, 4.206, 18.05], [7.075, 0.859, 14.872], [5.97, 2.379, 16.121], [2.621, 3.353, 11.458], [0.11, 4.23, 16.166], [1.68, 3.878, 17.775], [1.618, 7.819, 17.908], [1.304, 7.492, 16.542], [0.171, 0.006, 16.066], [1.521, 6.137, 16.36]]}, "run_times": ["melt and quench of 2 cells with the learned potential PET-MAD, 64 runs (164 atoms): 2,114 to 5,485 s each on 4 vCPUs (AMD EPYC, Intel Xeon).", "r²SCAN relaxation, 128 runs (164 atoms): 118 to 1,173 s each on 16 vCPUs (AMD EPYC, Intel Xeon).", "HSE06 single point, 4 runs (164 atoms): 602 to 1,145 s each on 16 vCPUs (Intel Xeon)."]}